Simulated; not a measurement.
{"formula": "SrCaO2", "space_group": "I4_1/amd", "property": "point defect", "of": {"defect": "F on O's site"}, "method": {"name": "r²SCAN supercell at one k-point, searched from several starting structures in PBEsol, corrected for its size, and set against HSE06's band edges", "program": "VASP 6.6.1, with our DFT code for the band edges and the permittivity, and pydefect 0.10.1 for the correction"}, "notes": ["Charges from +1 to −1 were calculated, in a supercell of 64 atoms whose images lie 10.0 Å apart. There, at one mean-value k-point, away from Γ, VASP relaxed ten defect structures with PBEsol, and then, with r²SCAN, the best at each charge that the defect held. A relaxation stops, often at its first step in the second functional, once it is predicted to gain under 4 meV more in the first or 8 meV in the second, and that gain is counted. One that runs out of steps may have up to 50 meV left. The size correction (after Kumagai and Oba) uses a static permittivity of 16 to 22 by axis.", "The remaining notes are on the crystal's structure and ground state.", "The gap in r²SCAN is typically 20 to 30% too narrow, by our tests."], "caution": "Some of these results are doubtful; see the notes after them.", "structure": {"origin_choice": 2, "cell": {"a": 5, "c": 9.926}, "sites": [["Sr", "4a", 0, 0.75, 0.125], ["Ca", "4b", 0, 0.25, 0.375], ["O", "8e", 0, 0.25, 0.1351]], "relaxed_in": "r²SCAN", "starting_structure": "a calculated one from the Alexandria database"}, "values": {"host_band_gap_eV": 5.02, "stable_charges": [1, 0], "further_charges_may_be_stable": true, "transition_levels": [{"charges": "+1/0", "above_valence_band_eV": 5.0, "below_conduction_band_eV": 0.02, "kind": "shallow donor"}], "formation_energy_with_fermi_level_at_valence_band_top_eV": {"+1": -3.51, "0": 1.49}, "formation_energy_with_fermi_level_in_mid_gap_eV": -1.0, "growth_for_these_energies": {"favours_the_defect": "most", "chemical_potentials_from_elements_at_0_K_eV": {"F": -6.36, "O": -5.95}, "in_equilibrium_with": ["the phases into which the crystal would decompose, in its place", "elemental Sr", "solid SrO from the Materials Project", "solid SrF₂ from the Materials Project"]}}, "ground_state": {"method": "r²SCAN", "program": "our DFT code", "energy_above_hull_meV_per_atom": 35, "magnetic_order": "none"}, "notes_on_the_results": {"notes": ["Aligned by the mean electrostatic potential, HSE06's valence-band top lies 0.73 eV below r²SCAN's, and its conduction-band bottom 0.35 eV above r²SCAN's, whose gap is 3.94 eV with the supercell's settings. Unless it is said below, a deep level stays put while those edges move, so its depth changes by that edge's shift.", "The level (+1/0) is shallow: no deeper state of its electron was found by a search that began in PBEsol, and a hydrogen-like model with a calculated band mass of 0.54 free-electron masses binds it by roughly 0.019 eV.", "At a charge of +1, it has 3 Ca at 2.49 to 2.62 Å and 3 Sr at 2.56 to 2.64 Å, where O had 3 Ca at 2.38 to 2.50 Å and 3 Sr at 2.50 to 2.58 Å.", "These energies put the crystal 35 meV per atom above its competing phases of other formulas, so it is taken as level with them, which narrows the chemical potentials' range or fixes them.", "At a charge of −1 the extra electrons spread widely from each of the search's usual starting structures that settled in PBEsol, whose conduction band lies too low. So four distorted starting structures were relaxed again at a k-point where that band lies 0.76 eV higher. None gave a settled structure with those electrons localised in the gap. A DX centre isn't ruled out.", "F₂ and O₂ are taken as no richer than at 1000 K and 1 bar, and all else is at 0 K. With the Fermi level less than 3.51 eV above the valence-band top its energy is below zero, so it would form until it had pushed the Fermi level back.", "Only the nearest neighbours are listed, so longer bonds may be left out. HSE06 often makes so wide a gap too narrow, by a few tenths of an eV or, in the widest, by over 2 eV, so levels may lie further from one edge or both than is given, and one just inside the true gap may be missed. The edges' error also passes into the formation energies of charged states, and of those with a shallow or localised carrier.", "The remaining notes are on the crystal's structure and ground state.", "Another structure of this formula, one from Alexandria in space group R-3m, lies 6 meV per atom below the crystal."], "on_the_method": {"known_error": "Twenty donors' levels were 0.15 eV from measured ones on average, but the seven deeper than 0.1 eV were 0.4 off and the worst 1.4; formation energies were 0.5 eV off for Schottky and Frenkel pairs, nearly all in halides, and a like calculation of neutral oxygen vacancies was 0.8 eV off."}}, "run_times": {"this_property": ["Our DFT code, r²SCAN single point (8 atoms, 75 k-points): 4 s on 4 vCPUs (AMD EPYC).", "Our DFT code, HSE06 single point with band energies (8 atoms, 75 k-points, bands at 1 k-point): 17 s on 16 vCPUs (AMD EPYC).", "Our DFT code, r²SCAN single point with band energies (8 atoms, 147 k-points, bands at 4 k-points): 5 s on 4 vCPUs (AMD EPYC).", "Our DFT code, r²SCAN DFPT Γ-point phonons, permittivity and Born charges with their ground state (8 atoms, 75 k-points, further k-points of its own for the field's response): 26 s on 4 vCPUs (AMD EPYC).", "pydefect, finite-size charge corrections, 9 runs: 2 s each on 4 vCPUs, summing to 18 s.", "Its runs, timed or not, include those on the perfect crystal, and any on an element, but not those behind its hull of competing phases."]}}